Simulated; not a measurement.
{"series": "Core levels after a step on amorphous SiO₂ with 4.1 OH per nm²: first VOL₃ binds at O–H and loses L as HL; and in this step the grafted group loses L as HL to another O–H", "what_changes": "the ligand L", "about": "These values are gathered from the members' own records, and the series may have further members that aren't given here. A pair of members is compared in the methods that have both. The methods disagree on it if two put it in opposite orders, each by more than any stated margin, and it's otherwise too close to tell if one is within that margin. Signs are counted likewise. A percentage is null where the mean size is within the margin. Agreement between methods doesn't show that they're right.", "quantities": [{"quantity": "V 2p3/2 binding energy from the clean face's vacuum level, in eV", "methods_and_checks": ["Plane-wave PAW DFT in VASP 6.6.1, as the difference of total energies with and without a core hole, corrected on a surface for the hole's periodic images. Each functional takes the same structure, which r²SCAN+rVV10 in our DFT code relaxed, mostly from a learned potential's proposal. Each element's binding energies are tied to one measured line, so the functionals' agreement on their size shows little, and it's their changes between members that test them. The runs have a frozen core, and on our test molecules r²SCAN's 2p shifts of Al, Si, P and S were on average 6 to 7% larger than all-electron PySCF's, by up to 0.6 eV, and some metals' were off by as large a share or more. A small shift whose initial- and final-state parts nearly cancel can be off by a larger one. A member with unlike atoms of an element gives the sort that its note names. Unless the quantity names an element, that atom can be of another element from one member to the next, as the one that binds comes first. Outside metals each face has its own zero, its vacuum level, so a change of binding energy between faces includes that of their potentials, and spectra wouldn't show it as it stands. Members can differ in their site and coverage, and their own records have the known errors."], "members": [{"member": "Cl", "note": "2p3/2 of V in ClOV, bonded to O and Cl, and to 2 O of the surface; its own record has a doubt; its sort is unchecked against measurements. Its energy was slow to settle, probably as electrons drifted into a level that the hole pulls down, so every functional's value may include some or all of that transfer. Its values, but for PBEsol's, are from a second start, which stops sooner, with less transfer of electrons, and where a transfer is real the first may be the better.", "r²SCAN": 523.94, "HSE06": 524.15, "PBEsol": 523.35}, {"member": "OiPr", "note": "2p3/2 of V in C3H7O2V, bonded to 2 O, and to 2 O of the surface; its own record has a doubt; its sort is unchecked against measurements. Its energy was slow to settle, probably as electrons drifted into a level that the hole pulls down, so every functional's value may include some or all of that transfer.", "HSE06": 523.79, "PBEsol": 523.01}]}, {"quantity": "O 1s binding energy from the clean face's vacuum level, in eV", "methods_and_checks": ["Plane-wave PAW DFT in VASP 6.6.1, as the difference of total energies with and without a core hole, corrected on a surface for the hole's periodic images. Each functional takes the same structure, which r²SCAN+rVV10 in our DFT code relaxed, mostly from a learned potential's proposal. Each element's binding energies are tied to one measured line, so the functionals' agreement on their size shows little, and it's their changes between members that test them. The runs have a frozen core, and on our test molecules r²SCAN's 2p shifts of Al, Si, P and S were on average 6 to 7% larger than all-electron PySCF's, by up to 0.6 eV, and some metals' were off by as large a share or more. A small shift whose initial- and final-state parts nearly cancel can be off by a larger one. A member with unlike atoms of an element gives the sort that its note names. Unless the quantity names an element, that atom can be of another element from one member to the next, as the one that binds comes first. Outside metals each face has its own zero, its vacuum level, so a change of binding energy between faces includes that of their potentials, and spectra wouldn't show it as it stands. Members can differ in their site and coverage, and their own records have the known errors."], "members": [{"member": "Cl", "note": "1s of O in ClOV, bonded to V; its sort is unchecked against measurements", "r²SCAN": 537.56, "HSE06": 537.72, "PBEsol": 537.58}, {"member": "OiPr", "note": "1s of O in C3H7O2V, bonded to C and V; its sort is unchecked against measurements", "r²SCAN": 537.99, "HSE06": 538.0, "PBEsol": 538.07}], "agreement": {"margin": 0.1, "all methods": {"on_each_member's_sign": {"agree": 2, "disagree": 0}, "on_each_pair's_order": {"agree": 1, "disagree": 0}}, "HSE06 against r²SCAN": {"on_each_member's_sign": {"agree": 2, "disagree": 0}, "on_each_pair's_order": {"agree": 1, "disagree": 0}, "mean_difference": 0.085, "mean_absolute_difference_as_percent_of_the_mean_size": 0.0, "mean_absolute_difference_in_changes_between_members_as_percent_of_their_mean_size": 34.9}, "PBEsol against r²SCAN": {"on_each_member's_sign": {"agree": 2, "disagree": 0}, "on_each_pair's_order": {"agree": 1, "disagree": 0}, "mean_difference": 0.05, "mean_absolute_difference_as_percent_of_the_mean_size": 0.0, "mean_absolute_difference_in_changes_between_members_as_percent_of_their_mean_size": 14.0}}}, {"quantity": "shift from the substrate's own line, of a surface atom that the species has changed, in eV", "methods_and_checks": ["Plane-wave PAW DFT in VASP 6.6.1, as the difference of total energies with and without a core hole, corrected on a surface for the hole's periodic images. Each functional takes the same structure, which r²SCAN+rVV10 in our DFT code relaxed, mostly from a learned potential's proposal. Each element's binding energies are tied to one measured line, so the functionals' agreement on their size shows little, and it's their changes between members that test them. The runs have a frozen core, and on our test molecules r²SCAN's 2p shifts of Al, Si, P and S were on average 6 to 7% larger than all-electron PySCF's, by up to 0.6 eV, and some metals' were off by as large a share or more. A small shift whose initial- and final-state parts nearly cancel can be off by a larger one. A member with unlike atoms of an element gives the sort that its note names. Unless the quantity names an element, that atom can be of another element from one member to the next, as the one that binds comes first. Outside metals each face has its own zero, its vacuum level, so a change of binding energy between faces includes that of their potentials, and spectra wouldn't show it as it stands. Members can differ in their site and coverage, and their own records have the known errors."], "members": [{"member": "Cl", "note": "1s of surface O bonded to Si, and to V of the species; its sort is unchecked against measurements", "r²SCAN": -0.12, "HSE06": -0.06, "PBEsol": -0.06}, {"member": "OiPr", "note": "1s of surface O bonded to Si, and to V of the species; its sort is unchecked against measurements", "r²SCAN": -0.56, "HSE06": -0.48, "PBEsol": -0.49}], "agreement": {"margin": 0.1, "all methods": {"on_each_member's_sign": {"agree": 1, "disagree": 0, "too_close_to_tell": 1}, "on_each_pair's_order": {"agree": 1, "disagree": 0}}, "HSE06 against r²SCAN": {"on_each_member's_sign": {"agree": 1, "disagree": 0, "too_close_to_tell": 1}, "on_each_pair's_order": {"agree": 1, "disagree": 0}, "mean_difference": 0.07, "mean_absolute_difference_as_percent_of_the_mean_size": 20.6, "mean_absolute_difference_in_changes_between_members_as_percent_of_their_mean_size": 4.5}, "PBEsol against r²SCAN": {"on_each_member's_sign": {"agree": 1, "disagree": 0, "too_close_to_tell": 1}, "on_each_pair's_order": {"agree": 1, "disagree": 0}, "mean_difference": 0.065, "mean_absolute_difference_as_percent_of_the_mean_size": 19.1, "mean_absolute_difference_in_changes_between_members_as_percent_of_their_mean_size": 2.3}}}]}